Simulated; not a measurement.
{"material": "amorphous Ta₇₇La₂₃ oxide", "nominal_atomic_percent": {"La": 7.03, "O": 69.42, "Ta": 23.55}, "how_its_cells_were_made": "The learned potential PET-MAD-S 1.6 cooled 6 melts of about 98 atoms (starting temperature 4100 to 4500 K) at 91 to 99 K/ps, with its pressure corrected to DFT's, to 45% of their starting temperature, and then to 300 K in a few ps. VASP, in r²SCAN+rVV10 without spin, then relaxed each glass's atoms and volume at 0 K. Springs kept the hot anions from pairing. So fast a quench leaves more disorder than a real glass has, and the composition may really crystallise or unmix.", "cell": "Number 6 of 6. One cell's values scatter about the glass's.", "atoms_in_the_cell": {"La": 7, "O": 68, "Ta": 23}, "structure": {"method": "A learned potential's quench, last relaxed in r²SCAN+rVV10 by our DFT code.", "cubic_cell_side_angstrom": 11.231, "positions_angstrom": {"La": [[7.05, 3.89, 8.86], [0.07, 3.63, 10.34], [0.04, 0.45, 5.27], [7.89, 9.8, 1.35], [2.81, 3.09, 7.83], [3.47, 8.96, 2.64], [5.69, 1.93, 1.57]], "O": [[2.73, 5.5, 9.9], [7.94, 6.37, 1.28], [0.49, 6.26, 6.46], [8.27, 4.68, 4.17], [7.91, 9.75, 3.72], [10.18, 10.57, 1.3], [0.5, 3.75, 7.86], [2.98, 8.08, 8.52], [4.77, 6.83, 10.45], [7.44, 10.69, 5.89], [2.11, 1.25, 6.43], [4.77, 1.92, 8.24], [3.09, 3.98, 1.23], [7.1, 3.1, 6.67], [7.34, 7.99, 6.01], [9.33, 10.84, 9.73], [10.15, 8.47, 10.49], [6.42, 2.08, 10.38], [3.06, 5.72, 6.89], [9.9, 7.99, 1.76], [4.92, 4.71, 8.61], [5.19, 9.08, 4.28], [10.51, 3.98, 5.3], [3.62, 2.02, 3.1], [1.37, 2.09, 4.16], [9.19, 2.55, 10.07], [9.9, 9.93, 6.68], [4.16, 1.4, 11.1], [0.88, 10.76, 10.75], [1.85, 2.19, 9.83], [1.69, 8.41, 10.93], [5.98, 5.21, 5.77], [9.8, 5.01, 8.86], [6.47, 10.61, 10.32], [5.23, 10.38, 8.17], [3.09, 6.79, 1.54], [6.74, 6.51, 3.59], [10.59, 5.77, 11.15], [5.63, 5.2, 1.01], [9.79, 1.71, 3.78], [6.82, 1.68, 4.71], [5.84, 3.79, 3.23], [5.85, 8.29, 1.34], [7.91, 0.85, 0.88], [9.25, 7.36, 4.58], [2.82, 7.58, 4.63], [0.52, 6.4, 3.87], [9.53, 1.49, 6.58], [7.35, 1.04, 8.36], [2.51, 4.63, 4.02], [8.49, 3.68, 2.01], [7.45, 8.23, 10.4], [7.94, 9.4, 8.06], [4.2, 2.9, 5.63], [7.6, 5.76, 10.08], [1.36, 2.0, 1.26], [9.74, 7.5, 8.33], [5.86, 11.08, 2.53], [2.3, 10.76, 4.26], [0.15, 3.9, 2.54], [0.55, 9.66, 8.35], [3.28, 10.87, 9.68], [5.56, 7.49, 8.17], [0.98, 8.79, 2.34], [2.91, 10.81, 1.32], [4.75, 0.27, 5.35], [8.65, 5.44, 6.68], [10.49, 9.52, 4.34]], "Ta": [[2.26, 0.81, 0.09], [2.07, 9.4, 9.43], [10.56, 4.92, 6.94], [6.09, 10.61, 4.33], [8.73, 9.15, 5.34], [6.43, 6.97, 0.22], [9.88, 9.38, 8.58], [3.65, 5.56, 0.41], [9.83, 3.48, 3.5], [8.17, 1.04, 10.28], [3.98, 6.34, 8.48], [10.8, 7.91, 3.37], [5.08, 0.65, 9.49], [2.01, 3.18, 2.75], [7.2, 5.06, 2.47], [6.37, 9.09, 8.87], [2.03, 6.09, 5.14], [7.76, 1.27, 6.53], [7.54, 6.23, 5.36], [9.39, 6.52, 10.01], [3.11, 1.06, 4.82], [0.04, 9.28, 0.69], [5.87, 3.38, 5.12]]}}, "density": {"method": "The volume that VASP's r²SCAN+rVV10 gave after the learned potential's quench.", "known_error": "It was 4% from the measured density (root mean square) in 45 oxide glasses and dense films.", "g_per_cm3": 7.29}, "thermal_conductivity": {"method": "Calculated by the harmonic theory of Allen and Feldman, in r²SCAN+rVV10 without spin, by our plane-wave PAW DFT code. That relaxed the cell's atoms again at its volume, to 0.003 eV/Å, and found its force constants by perturbation theory, at 500 eV and Γ. They were interpolated to 4×4×4 wavevectors, with the long-ranged forces of the Born charges. A mode's diffusivity sums its couplings to the others by the heat flux, and we gave that sum's delta function a Gaussian's standard deviation of 1.1 meV, which is four spacings of the lower half of the modes. The modes have Bose–Einstein statistics, and the structure is frozen at every temperature. Anharmonicity, the long free paths of sound waves, any electrons' heat and a film's interfaces are left out.", "known_error": "It usually reads low, and it failed its check on films. For about 55 bulk oxide glasses at room temperature, it gave a median 0.8 of the measured value, and 0.65 to 1.1 for eight in ten. About a quarter of those were measured as diffusivities, which we multiplied by our own heat capacities. For 19 oxide and nitride films the median was 0.8 too, but that range was 0.5 to 1.6, and it predicted the changes between one laboratory's films no better than assuming none. In–Zn and In–Ga–Zn oxides read 0.45 to 0.75, and no oxide of Hf or Zr could be checked. Other temperatures are nearly unchecked, and the cold values can be much lower still, as Si₃N₄'s was at 100 K.", "cautions": ["Some of these results are doubtful; see the notes after them."], "at_300_k_w_per_m_k": 0.592, "along_x_y_and_z_at_300_k_w_per_m_k": [0.591, 0.597, 0.588], "by_temperature_w_per_m_k": {"100 K": 0.327, "150 K": 0.424, "200 K": 0.497, "250 K": 0.552, "300 K": 0.592, "400 K": 0.645, "500 K": 0.676, "600 K": 0.694}, "notes_on_the_results": {"cautions": ["In this cell, some interpolated modes away from Γ are imaginary, and are left out."]}}, "dielectric_response": {"method": "Perturbation theory in r²SCAN+rVV10 by our DFT code, on a shifted 2×2×2 mesh, with the ions' part from the harmonic modes at Γ. One soft mode can dominate that part in a cell.", "known_error": "These weren't themselves checked against measurements. In 356 oxide cells both constants were a median 2% above those of a method in VASP, whose static constant erred by about 25% against measured oxides. That one was 1.6 to 1.8 times too high for five of nine films with much La or Zr, and only 0.4 to 0.6 of the four highest measured constants, those of Nb₂O₅, SrTa₂O₆, LaLuO₃ and a bismuth borate.", "electronic_dielectric_constant": 4.06, "static_dielectric_constant": 18.3, "mean_born_charges_e": {"La": 4.51, "O": -2.34, "Ta": 5.55}}, "run_times": ["r²SCAN+rVV10 relaxation, perturbation theory with a field and Allen–Feldman sums in our DFT code (98 atoms): 545 s on 16 vCPUs (AMD EPYC)."]}